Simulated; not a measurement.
{"property": "XPS core-level shifts at a defect", "host": "monoclinic HfO₂", "formula": "HfO2", "space_group": "P2_1/c", "defect": "Mg on a site of Hf next to an interstitial Li", "symbol": "Mg_Hf–Li_i(-1)", "charge": -1, "series": ["Core-level shifts of Mg in monoclinic HfO₂", "Core-level shifts of Li in monoclinic HfO₂", "Core-level shifts of the host's atoms around a guest on a site of Hf next to an interstitial Li in monoclinic HfO₂"], "method": "Every value is calculated by DFT, and not measured, in the plane-wave PAW program VASP 6.6.1. The cell has 144 sites, on a lattice from r²SCAN in our DFT code, with one mean-value k-point, a cutoff of 410 eV and the PAW files Hf_sv_GW, Li_GW, Mg_GW and O. The start is the lowest state of this charge in an earlier search of many sites, shapes and spins, in r²SCAN and HSE06. Its relaxation is in the meta-GGA r²SCAN, as a closed shell. That state's bonds, charges and core levels are used to choose at most three atoms, within 5.5 Å of the defect. On that structure, r²SCAN, the screened hybrid HSE06 and the GGA PBEsol give each one's binding energy as the difference of two total energies (ΔSCF), without and with a whole core hole. Its electron leaves the cell, the valence electrons relax, and the atoms and the other core electrons are held. The hole has no spin, and there is no spin–orbit coupling. Such an energy holds a constant of the PAW file, so only its shift is given, from a reference in the same supercell. Our own code aligns each cell with the perfect one by its far atoms' core levels, and takes out the potential of a charged defect's images, as Kumagai and Oba's point charges (Phys. Rev. B 89, 195205) in the crystal's calculated static permittivity. Bader charges are from critic2, with the smooth valence density summed in the whole density's basins, so they can differ from all-electron ones. The warm-ups start from neutral atoms' density, which in a charged cell draws a harmless warning from VASP's mixer (BRMIX).", "definitions": "A positive shift is to a higher binding energy. It's that between two peaks of one sample, with one Fermi level, in the limit of few defects. A defect that moves the Fermi level also moves all the peaks together, which isn't counted. A charged defect's own potential is counted, with no screening by free carriers or by a nearby defect of the other sign. The initial-state part is from the Kohn–Sham core level in the ground state, and the screening part is the rest, which is negative where the electrons screen the hole better than at the reference. The final state is the one that an SCF with a closed shell reached, and there are no satellites, widths or intensities. Few atoms lie beside a dilute defect, so a shift doesn't show that its peak could be seen. A small v is a vacancy.", "lab_check": "This method missed its lab check, whose mark was a mean miss of 25%. On 36 shifts of a host's atom with one or two known bonds changed, r²SCAN's mean miss was 0.63 eV, or 56% of the measured shifts' mean size (59% in HSE06 and 52% in PBEsol). Of the 34 that were measured at 0.3 eV or more, it gave 33 the right sign and 1 almost no shift, but it gave the smaller shift of Si–H in silicon the wrong sign. All are lines of O, C, Si, Ge or As, so no metal's line was checked, and none was measured at a lone defect in a bulk crystal. They are of the same bond at a surface, at an interface or in a film, where its strain, screening and charge differ. Our shift was too large in 13 of the 14 where our defect was charged (mostly O–H), and too small in 15 of the 22 where it was neutral. On 6 shifts between two forms of a guest, mostly in heavily doped or implanted samples, r²SCAN's mean miss was 2.55 eV (89%), with every sign right. Most of that miss is from two shifts in SiO₂ between forms of opposite charge, which it made about 2.5 times too large.", "known_error": "In our tests in r²SCAN, a cell about twice as large moved 35 shifts at 16 charged defects by a mean 0.02 eV (1.5% of their mean size) and at most 0.08, and 12 shifts at 6 neutral ones by a mean 0.04 eV (6%) and at most 0.15, at a deep defect in silicon. A cutoff of 600 eV with harder PAW files for the light elements moved 20 shifts by a mean 0.01 eV (0.7%). Like atoms' core levels in the perfect cells differ by up to 0.04 eV, and mostly by under 0.01, so a shift of under 0.1 eV means little. Searching 61 defects again, with three times the random moves, found a lower state at 7 of their 183 stable charges (4%).", "notes": ["In our test on one pair of gas molecules, the frozen core of this PAW file for Mg made the Mg 2p shift 13% larger than all-electron ΔSCF's in PySCF."], "lines": [{"line": "Mg 2p", "atom": "Mg1", "which": "the defect's own Mg", "neighbours_in_r²SCAN": "6 O at 2.01 to 2.31 Å and 1 Li at 2.30 Å", "Bader_charge_in_r²SCAN_e": 1.69, "against": "the line of Mg_Hf(-2) in the same crystal", "shift_eV": {"r²SCAN": 0.14, "HSE06": 0.14, "PBEsol": 0.12}, "agreement_between_methods": "The three methods agree on the sign. They span 0.02 eV, or 15% of their mean size.", "parts_in_r²SCAN_eV": {"initial_state": 0.27, "screening": -0.13}, "alignment_and_images_included_in_r²SCAN_eV": 0.2, "reference_sites_in_r²SCAN": [{"neighbours": "7 O at 2.01 to 2.49 Å", "Bader_charge_e": 1.71}]}, {"line": "Li 1s", "atom": "Li2", "which": "the defect's own Li", "neighbours_in_r²SCAN": "5 O at 1.90 to 2.07 Å, 1 Mg at 2.30 Å and 1 Hf at 2.71 Å", "Bader_charge_in_r²SCAN_e": 0.84, "against": "the line of Li_Hf(-3) in the same crystal", "shift_eV": {"r²SCAN": 0.52, "HSE06": 0.47, "PBEsol": 0.42}, "agreement_between_methods": "The three methods agree on the sign. They span 0.10 eV, or 21% of their mean size.", "parts_in_r²SCAN_eV": {"initial_state": 1.12, "screening": -0.6}, "alignment_and_images_included_in_r²SCAN_eV": 0.44, "reference_sites_in_r²SCAN": [{"neighbours": "6 O at 1.94 to 2.52 Å", "Bader_charge_e": 0.89}]}, {"line": "O 1s", "atom": "O7", "which": "the O whose bonds the defect changes most, or one of several such, which is on or near a site of its own, 2.0 Å from the nearest part of the defect", "neighbours_in_r²SCAN": "1 Li at 2.02 Å, 2 Hf at 2.03 to 2.11 Å and 1 Mg at 2.17 Å", "Bader_charge_in_r²SCAN_e": -1.36, "against": "the line of O on the same kind of site in the perfect crystal", "shift_eV": {"r²SCAN": -0.61, "HSE06": -0.64, "PBEsol": -0.59}, "shift_from_the_mean_line_of_all_its_sites_eV": {"r²SCAN": -0.85, "HSE06": -0.9, "PBEsol": -0.83}, "agreement_between_methods": "The three methods agree on the sign. They span 0.05 eV, or 8% of their mean size.", "parts_in_r²SCAN_eV": {"initial_state": -0.65, "screening": 0.04}, "alignment_and_images_included_in_r²SCAN_eV": -0.27, "reference_sites_in_r²SCAN": [{"share": 0.5, "neighbours": "4 Hf at 2.14 to 2.25 Å", "Bader_charge_e": -1.35, "shift_from_the_mean_eV": 0.24}, {"is_this_atom's": true, "share": 0.5, "neighbours": "3 Hf at 2.04 to 2.14 Å", "Bader_charge_e": -1.29, "shift_from_the_mean_eV": -0.24}]}], "structure_in_r²SCAN": {"shape": "One Mg lies 0.33 Å from a 7-fold site of Hf, with 6 O at 2.01 to 2.31 Å and 1 Li at 2.30 Å. One Li lies between the sites, with 5 O at 1.90 to 2.07 Å, 1 Mg at 2.30 Å and 1 Hf at 2.71 Å. Those two atoms are 2.30 Å apart.", "largest_force_eV_per_Å": 0.03, "triplet_above_the_closed_shell_at_this_structure_and_k_point_eV": 4.68, "nearest_and_most_shifted_atoms": {"columns": "atom, x, y and z (Å from the defect's middle), Bader charge (e), and initial-state shift (eV; Hf 4f, Li 1s, Mg 2p and O 1s) from its own site in the perfect crystal, or for one of the defect's own atoms from its reference", "rows": ["Mg1 0.635 0.199 -0.939 +1.69 +0.27", "Li2 -0.634 -0.199 0.939 +0.84 +1.12", "O3 -1.572 -1.669 1.706 -1.34 +0.00", "O4 -1.172 -0.845 -0.870 -1.36 -0.58", "O5 -0.188 0.892 -2.635 -1.32 -0.64", "O6 -1.021 0.795 2.652 -1.34 -0.07", "O7 -0.570 1.651 0.133 -1.36 -0.65", "O8 1.172 -1.195 0.822 -1.41 -0.52", "O9 2.191 1.363 -1.650 -1.39 -0.65", "O10 1.690 -1.354 -1.851 -1.37 -0.45", "O11 1.825 1.365 1.123 -1.34 -0.76", "Hf12 -2.853 -0.218 2.488 +2.62 -0.06", "Hf13 0.180 2.368 1.971 +2.63 -0.30", "Hf14 0.160 -2.809 2.001 +2.63 -0.13", "Hf15 -2.323 -2.355 -0.200 +2.63 -0.24", "O16 0.779 -1.334 3.421 -1.36 -0.16", "Hf17 1.009 2.373 -3.229 +2.64 -0.35"]}, "references": {"Li_Hf(-3)": "One Li lies on a 7-fold site of Hf, with 6 O at 1.94 to 2.52 Å.", "Mg_Hf(-2)": "One Mg lies on a 7-fold site of Hf, with 7 O at 2.01 to 2.49 Å."}, "primitive_cell_Å": ["5.1136 0.0000 -0.0068", "0.0000 5.1816 0.0000", "-0.8647 0.0000 5.2237"], "supercell_matrix": [[-1, 2, -1], [1, 2, 1], [2, -1, -1]], "nearest_image_Å": 12.4}, "run_times": ["r²SCAN relaxation in VASP, with core levels and a triplet's single point, 3 runs (144 to 145 atoms): 683 to 807 s each on 16 vCPUs (AMD EPYC, Intel Xeon).", "r²SCAN relaxation of the perfect cell in VASP, with core levels and Bader charges (144 atoms): 341 s on 16 vCPUs (AMD EPYC).", "r²SCAN single point in VASP, and its Bader charges in critic2, 4 runs (144 to 145 atoms): 189 to 359 s each on 16 vCPUs (AMD EPYC, Intel Xeon).", "r²SCAN single points without a core hole and with each, in VASP, from a semilocal warm-up, 4 runs (144 to 145 atoms): 500 to 1,409 s each on 16 vCPUs (AMD EPYC).", "HSE06 single point without a core hole, in VASP, from a semilocal warm-up, 4 runs (144 to 145 atoms): 1,096 to 2,160 s each on 16 vCPUs (AMD EPYC, Intel Xeon).", "HSE06 single point with a core hole, in VASP, from a semilocal warm-up, 7 runs (144 to 145 atoms): 1,099 to 2,161 s each on 16 vCPUs (AMD EPYC, Intel Xeon).", "PBEsol single points without a core hole and with each, in VASP, from a semilocal warm-up, 4 runs (144 to 145 atoms): 219 to 549 s each on 16 vCPUs (AMD EPYC).", "PBEsol single point without a core hole, in VASP, from a semilocal warm-up (144 atoms): 222 s on 16 vCPUs (AMD EPYC)."]}